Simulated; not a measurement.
{"formula": "KCoTeO6", "space_group": "P312", "property": "magnetic ground state among collinear orders", "method": {"name": "r²SCAN+U (U = 2.3 eV on Co)", "program": "dft", "known_error": "On oxides and halides with a U in our tests, it told rightly whether a magnet has a net moment or is an antiferromagnet in 158 of 184, missed measured ordered moments by 0.3 μB on average, and gave an order to 10 of 11 that really have none. Its competing phases and elements may have used any of our builds. Put on one zero, their energies agreed within 0.13 meV per atom in nine of ten, but about one magnetic run in fifty ended in another state."}, "notes": ["The moments are spins alone, and a site's is that within a sphere whose radius is about 0.4 of its atom's shortest bond.", "The values with spin–orbit coupling rest on a further run, with no atom moved and the spins started along c. All the others leave it out.", "In our tests on oxides, the gap in r²SCAN with a U missed measured ones by 0.5 eV on average, and was about as often too wide as too narrow."], "caution": "Some of these results are doubtful; see the notes after them.", "structure": {"cell": {"a": 5.026, "c": 6.01}, "sites": [["K", "1a", 0, 0, 0], ["Co", "1d", "1/3", "2/3", 0.5], ["Te", "1f", "2/3", "1/3", 0.5], ["O", "6l", 0.0113, 0.3931, 0.3213]], "relaxed_in": "r²SCAN+U (U = 2.3 eV on Co)", "starting_structure": "a calculated one from the Alexandria database"}, "values": {"magnetic_order": "ferromagnetic", "kind_of_order_is_decided_in_this_method": false, "net_moment_μB_per_formula_unit": 2.0, "magnetisation_T": 0.18, "site_moments_μB": {"Co": 1.6, "O": 0.04}, "with_spin_orbit": {"sizes_of_spin_moments_μB": {"Co": 1.6}, "net_spin_moment_μB_per_formula_unit": 2.0}, "without_it_on_the_same_k_points": {"sizes_of_spin_moments_μB": {"Co": 1.61}, "net_spin_moment_μB_per_formula_unit": 2.0}, "list_of_orders": [{"order": "spins opposed in none of the Co–Co pairs at 5.03 Å and all at 6.01 Å", "energy_meV_per_magnetic_atom": -0.1}, {"order": "spins opposed in none of the Co–Co pairs at 5.03 Å and half at 6.01 Å", "energy_meV_per_magnetic_atom": -0.1}, {"order": "parallel spins", "energy_meV_per_magnetic_atom": 0}, {"order": "spins opposed in 2/3 of the Co–Co pairs at 5.03 Å and none at 6.01 Å", "energy_meV_per_magnetic_atom": 2.0}]}, "ground_state": {"method": "r²SCAN+U", "program": "dft", "energy_above_hull_meV_per_atom": 103}, "notes_on_the_results": {"notes": ["By their coarse meshes of k-points, the list's energies can be several meV off.", "The magnetic order is undecided, since the lowest states are too close to rank with confidence. One of them has opposed spins and no net moment, and the values are for another.", "No state is clearly lower than this one, of those found from ten collinear starts. The list's distances and energies, per Co, are from rougher runs with fewer k-points, on the structure relaxed from parallel spins. With the full k-points, and relaxed only where that promised a gain, the best other state lies 0.1 meV per Co lower. That is so slight that parallel spins are shown by convention. The gap depends on the order: in r²SCAN+U and on the same k-points, another state, with opposed spins and no net moment, has a gap that is 0.07 eV wider. The list leaves out further states, from +2.1 up.", "The electrons with a U may settle in several states, and this is the lowest that a search found in this cell."]}}